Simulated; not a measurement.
{"formula": "Ni2RhPt8", "space_group": "P-1", "property": "Bader charges", "method": {"name": "r²SCAN, with Bader's analysis of the density", "program": "our DFT code", "known_error": "In our tests on over 100 crystals, our DFT code's and VASP's mean charges of an element differed by 0.01 e in the median, and by about 0.3 e at most, in perchlorates, where our DFT code's match a calculation with all the electrons."}, "notes": ["Sites are numbered by element in the order of the structure's list, and are given only where an element's atoms differ by 0.05 e or more.", "A Bader charge is not an oxidation state: in a salt it's usually smaller, and in an alloy it also counts how the atoms share the space.", "Our own script averages the atoms' charges, and gives any maximum of the density on a bond between two like atoms of a non-metal or metalloid to those atoms.", "Electrons between the atoms, as in an electride, count as an atom's unless the density has a maximum there.", "The values leave out spin–orbit coupling.", "The remaining notes are on the crystal's structure and ground state.", "The magnetic orders were compared without spin–orbit coupling, which is strong on Rh, and can change which is lowest.", "r²SCAN can give a metal moments that are too large, or that the real one lacks, and can choose the wrong order."], "structure": {"cell": {"a": 4.74, "b": 6.121, "c": 6.122, "alpha": 107.25, "beta": 104.58, "gamma": 97.84}, "sites": [["Ni", "2i", 0.0906, 0.8181, 0.3643], ["Rh", "1a", 0, 0, 0], ["Pt", "2i", 0.1792, 0.6311, 0.7223], ["Pt", "2i", 0.2696, 0.4516, 0.0905], ["Pt", "2i", 0.3503, 0.2573, 0.4519], ["Pt", "2i", 0.4563, 0.0899, 0.8146]], "relaxed_in": "r²SCAN", "starting_structure": "a calculated one from the Alexandria database"}, "values": {"mean_charges_e": {"Ni": 0.53, "Rh": 0.22, "Pt": -0.16}, "charges_of_unlike_sites_e": {"Pt1": -0.12, "Pt2": -0.13, "Pt3": -0.19, "Pt4": -0.2}, "mean_basin_volumes_Å3": {"Ni": 10.1, "Rh": 13.6, "Pt": 15.8}}, "ground_state": {"method": "r²SCAN", "program": "our DFT code", "energy_above_hull_meV_per_atom": 27, "magnetic_order": "ferromagnetic"}, "run_times": {"this_property": ["Our DFT code, r²SCAN single point with Bader charges (11 atoms, 640 k-points, spin-polarised): 3.1 min on 16 vCPUs (AMD EPYC)."]}}